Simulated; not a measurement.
{"formula": "CsNa(NO3)2", "space_group": "C2/c", "property": "effective masses", "method": {"name": "r²SCAN without spin–orbit coupling or phonons, as the bare bands' conductivity masses, averaged over each edge's carriers at 300 K", "program": "The DFT code and BoltzTraP2 26.3.1"}, "notes": ["A carrier's mass is the harmonic mean over directions.", "The distance to the next band is the least at one k-point, among the states within 0.1 eV of the edge.", "A density-of-states mass gives the effective density of states at 300 K, and can lie under the conductivity mass where a band isn't parabolic.", "Values are capped at 50 mₑ. A heavier mass is only rough, and the interpolation's noise can make it far too light.", "Coordinates of k are in the reciprocal axes of the conventional cell.", "The remaining notes are on the crystal's structure and ground state.", "The gap in r²SCAN is typically 20 to 30% too narrow, by our tests."], "caution": "Some of these results are doubtful; see the notes after them.", "values": {"electron_mass_mₑ": 5.3, "electron_masses_by_direction_mₑ": {"at 3° from [101]": 3.8, "along b": 4.5, "at 11° from [10−1]": 13}, "electron_density_of_states_mass_mₑ": 6.9, "effective_density_of_conduction_states_at_300_K_per_cm3": 4.5e+20, "conduction_bottom_at": "near k = (0.25, 1, −0.2)", "distance_to_the_next_conduction_band_eV": 0.04, "hole_mass_mₑ": 34, "hole_masses_by_direction_mₑ": {"along [101]": 16, "along b": "over 50", "at 13° from [10−1]": "over 50"}, "hole_density_of_states_mass_mₑ": 25, "effective_density_of_valence_states_at_300_K_per_cm3": 3.1e+21, "valence_top_at": "zone-boundary point k = (0, 1, 0)", "distance_to_the_next_valence_band_eV": 0.0}, "structure": {"cell": {"a": 9.213, "b": 10.303, "c": 7.381, "beta": 114.36}, "sites": [["Cs", "4e", 0, 0.1003, 0.25], ["Na", "4e", 0, 0.6456, 0.25], ["N", "8f", 0.209, 0.3901, 0.2357], ["O", "8f", 0.0831, 0.354, 0.0973], ["O", "8f", 0.1676, 0.1791, 0.7087], ["O", "8f", 0.2148, 0.4958, 0.3233]], "relaxed_in": "r²SCAN", "starting_structure": "a calculated one from the Alexandria database"}, "ground_state": {"method": "r²SCAN", "program": "dft", "energy_above_hull_meV_per_atom": 24, "magnetic_order": "none"}, "notes_on_the_results": {"notes": ["The valence band comes within 0.02 eV of its top at a point near k = (0.25, 1, −0.2) too.", "Holes, whose edge lies at the zone-boundary point k = (0, 1, 0): 16.1 mₑ along [101], 64 along b and 100 at 13° from [10−1], with a harmonic mean of 34.2. Their band comes within 0.02 eV of that edge at a point near k = (0.25, 1, −0.2), where the gap counts as direct. Their density-of-states mass, with all bands and valleys, is 25.0 mₑ. At the edge's own wavevector, the next band lies 0.10 eV lower. Among the states within 0.1 eV of the edge, that vertical distance falls to zero."], "on_the_method": {"known_error": "We have no test on bands as narrow as its electrons' and holes', whose masses depend strongly on the functional, and whose real carriers often hop as small polarons."}}, "run_times": {"this_property": ["r²SCAN single point with band energies, 4 runs (20 atoms, 36 k-points): from 10 s (bands at 54 k-points) to 28 s (bands at 320 k-points) on 16 vCPUs (Intel Xeon), summing to 81 s.", "r²SCAN single point with band energies, 2 runs (20 atoms, 36 k-points): 15 s (bands at 1 k-point) and 19 s (bands at 12 k-points) on 4 vCPUs (Intel Xeon).", "BoltzTraP2, band interpolation and Boltzmann transport (20 atoms, 8 bands, 314 irreducible k-points): 5 s on 4 vCPUs (AMD EPYC).", "Together these used 24 vCPU-minutes."]}}